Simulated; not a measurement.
{"formula": "K6CdTe4", "space_group": "P6_3mc", "property": "refractive index and optical absorption", "method": {"name": "r²SCAN+rVV10 by independent particles, moved to HSE06's gap, without excitons, local fields, phonons or spin–orbit coupling", "program": "dft", "known_error": "In our tests on 54 crystals with direct gaps over 1.2 eV, it missed the refractive index measured below the gap by 3% on average, while Abbe numbers were about a quarter too high, and absorption near the edge was often only half the measured."}, "notes": ["If p, d or f levels of Te form a band edge, spin–orbit coupling mixes them, which can shrink the spread between polarisations.", "The onsets share the error of HSE06's gap. In our tests on 150 semiconductors to which it gave 1 to 4 eV, HSE06 missed the measured gap by 0.3 eV on average, and was up to about 1 eV too narrow in ionic ones.", "The remaining notes are on the crystal's structure and ground state.", "The gap in r²SCAN+rVV10 is typically 20 to 30% too narrow, by our tests.", "With spin–orbit coupling a gap in r²SCAN+rVV10 is usually too narrow, so it needn't be nearer the real one than the gap without."], "caution": "Some of these results are doubtful; see the notes after them.", "structure": {"cell": {"a": 11.068, "c": 8.156}, "sites": [["K", "6c", 0.1499, 0.8501, 0], ["K", "6c", 0.4788, 0.5212, 0.3098], ["Cd", "2b", "1/3", "2/3", 0.6856], ["Te", "2b", "1/3", "2/3", 0.0381], ["Te", "6c", 0.1906, 0.8094, 0.5815]], "relaxed_in": "r²SCAN+rVV10", "starting_structure": "a calculated one from the Materials Project"}, "values": {"refractive_index_at_long_wavelengths": 2.06, "electronic_permittivity": 4.25, "refractive_index_at_589_nm": 2.22, "birefringence_at_long_wavelengths": 0.009, "birefringence_at_589_nm": 0.006, "abbe_number": null, "onset_of_direct_absorption_at_1_per_μm_eV": 2.51, "onset_above_band_gap_eV": 0.14, "onset_of_direct_absorption_at_10_per_μm_eV": 3.55, "direct_absorption_at_589_nm_per_μm": 0, "efficiency_of_an_ideal_solar_cell_0.5_μm_thick_by_direct_absorption_percent": 12.0}, "ground_state": {"method": "r²SCAN+rVV10", "program": "dft", "energy_above_hull_meV_per_atom": 0, "magnetic_order": "none"}, "notes_on_the_results": {"notes": ["Every transition is moved up by 0.47 eV, which makes the least direct gap 2.38 eV, as in HSE06. That is also its band gap.", "The transition across r²SCAN+rVV10's least direct gap, at Γ, is allowed: its Kane energy 2|p|²/m is 1.33 eV, as a mean over polarisations (0.00 across c and 4.0 along c).", "Some polarisation reaches 1 per μm at 2.40 eV, and at 2.67 eV all of them do, a spread of 0.28 eV. By axis, it is first reached at 2.67 eV across c and 2.40 eV along c.", "Up to 9 eV, the mean ε₂, smoothed by 0.1 eV, has a peak of 9.3 at 5.6 eV.", "The mean index rises by 0.1709 from 656 to 486 nm, for an Abbe number of 7.1, which doesn't count, since the crystal absorbs at or near those wavelengths.", "Sunlight (AM1.5G) offers 7.8 mA/cm² above the band gap of 2.38 eV, of which a film 500 nm thick on a mirror, with no reflection at its front, absorbs 6.3. With only the radiative loss of a perfect absorber with that gap, a film's efficiency would be 12.0%.", "Spin–orbit coupling, which is left out, narrows the least direct gap by 0.18 eV, and may move the onsets by as much.", "The remaining notes are on the crystal's structure and ground state.", "The ground state's band edges weren't searched for again with spin–orbit coupling, so its gap with that may be too wide."]}, "run_times": {"this_property": ["HSE06 single point with band energies (22 atoms, 12 k-points, bands at 4 k-points): 37 s on 32 vCPUs (AMD EPYC).", "r²SCAN+rVV10 single point with independent-particle optics (22 atoms, 36 k-points, 282 bands, k·p interpolation between the k-points): 3.4 min on 4 vCPUs (AMD EPYC).", "r²SCAN+rVV10 single point with independent-particle optics (22 atoms, 36 k-points, 1 k-point for the optics, 47 empty bands): 2.2 min on 4 vCPUs (AMD EPYC).", "Together these used 42 vCPU-minutes."]}}